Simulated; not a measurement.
{"formula": "Nb4SnSiC2", "space_group": "P-6m2", "property": "orbital make-up of the electronic states", "method": {"name": "r²SCAN, with Löwdin's projections of the states", "program": "our DFT code", "known_error": "In our tests on 61 crystals, our DFT code and VASP agreed within 0.05 eV on a centre and 1 point on a share nine times in ten, but another choice of orbitals often changes a share by 10 to 60% of itself, and typically moves a centre by 0.1 eV, or by 0.3 for an early metal's d and 0.7 for a metal's p."}, "notes": ["Our DFT code projects the states on free atoms' orbitals, made orthogonal by Löwdin's method, and our own script averages over energy, so counts and shares are approximate.", "A shell's centre is the mean energy of the middle 80% of its filled states, over all its element's atoms, and its marks are the means around their 10% and 90% points. Its count includes its share of the bonds, so a formally empty shell has one too.", "Energies are from the Fermi level, and states are counted down to −17 eV. A shell may have gaps between its marks, so its centre is a mean and needn't be a level. Weight in a distant band can pull a mark far out, and the centre too.", "Densities of states are of both spins, and are converged to about 5%, except beside narrow peaks and in dips. Those at the Fermi level are averaged over about 0.1 eV, so beside a steep edge they take in its tail.", "The rest of the states lies in shells that aren't named, such as most elements' outer s, or in no orbital, as between the atoms. Most metals' empty p shells aren't projected on, so their neighbours' counts and shares take in part of that weight.", "These states are calculated without spin–orbit coupling, which would split Sn 5p.", "The remaining notes are on the crystal's structure and ground state.", "r²SCAN puts grey tin, the reference for Sn, about 0.1 eV per atom too far below white tin, the metal (against the real difference in Mehl et al., arXiv:2010.07168). So a metal's formation energy can be about 0.1 eV too high for each Sn atom, as our fit to measured intermetallics also finds, with a wide scatter. That changes its energy above the hull only where elemental Sn is a competing phase."], "values": {"filled_shells": {"Nb 4d": {"electrons_per_atom": 4.2, "centre_eV": -3.32, "lower_mark_eV": null, "upper_mark_eV": -0.6}, "Sn 5s": {"electrons_per_atom": 1.4, "centre_eV": -8.04, "lower_mark_eV": -10.6, "upper_mark_eV": -3.7}, "Sn 5p": {"electrons_per_atom": 2.7, "centre_eV": -3.75, "lower_mark_eV": null, "upper_mark_eV": -1.5}, "Si 3p": {"electrons_per_atom": 2.7, "centre_eV": -3.14, "lower_mark_eV": -6.3, "upper_mark_eV": -0.9}, "C 2p": {"electrons_per_atom": 3.1, "centre_eV": -4.64, "lower_mark_eV": -5.9, "upper_mark_eV": -3.1}}, "states_at_the_fermi_level_per_eV_per_atom": 0.51, "mean_states_per_eV_per_atom_in_ranges_from_the_fermi_level": {"−1.5 to 0 eV": 0.41, "−0.3 to 0 eV": 0.42, "0 to 0.3 eV": 0.47, "0 to 1.5 eV": 0.48}, "shares_at_the_fermi_level_percent": {"Nb 4d": 80, "Si 3p": 6, "Sn 5p": 5, "C 2p": 4, "Sn 5s": 2, "the rest": 3}, "states_at_the_fermi_level_per_eV_per_atom_of_its_element": {"Nb 4d": 0.81, "Sn 5s": 0.075, "Sn 5p": 0.22, "Si 3p": 0.23, "C 2p": 0.09}}, "structure": {"cell": {"a": 3.245, "c": 13.069}, "sites": [["Nb", "2g", 0, 0, 0.3564], ["Nb", "2h", "1/3", "2/3", 0.1771], ["Sn", "1a", 0, 0, 0], ["Si", "1d", "1/3", "2/3", 0.5], ["C", "2i", "2/3", "1/3", 0.2648]], "relaxed_in": "r²SCAN", "starting_structure": "a calculated one from the Open Quantum Materials Database"}, "ground_state": {"method": "r²SCAN", "program": "our DFT code", "energy_above_hull_meV_per_atom": 85, "magnetic_order": "none"}, "notes_on_the_results": {"notes": ["Part of Nb 4d lies far down, among the s bands, which pull its lower mark down to −8.0 eV, so that isn't given as a value.", "Part of Sn 5p lies far down, among the s bands, which pull its lower mark down to −8.0 eV, so that isn't given as a value.", "Within 1.5 eV of the Fermi level the density of states, per eV and atom and averaged over about 0.1 eV, is highest (0.59) at the upper end of that range. Within 1.5 eV of the Fermi level it is lowest (0.28) at the lower end of that range."]}, "run_times": {"this_property": ["Our DFT code, r²SCAN single point with density of states (8 atoms, 507 k-points, 2,645-point k-mesh for the density of states): 30 s on 4 vCPUs (AMD EPYC)."]}}